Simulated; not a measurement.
{"formula": "Be2TeSe", "space_group": "P-4m2", "property": "effective masses", "method": {"name": "r²SCAN without spin–orbit coupling or phonons, as the bare bands' conductivity masses, averaged over each edge's carriers at 300 K", "program": "The DFT code and BoltzTraP2 26.3.1", "known_error": "In our tests against HSE06 with spin–orbit coupling, r²SCAN's mean masses were 8% off for the electrons of 12 semiconductors and 13% off for the holes of nine, which were mostly too light."}, "notes": ["A carrier's mass is the harmonic mean over directions.", "The distance to the next band is the least at one k-point, among the states within 0.1 eV of the edge.", "Spin–orbit coupling on its heavy atoms can change the masses markedly.", "Spin–orbit coupling splits a degenerate valence top, and can make the holes' density-of-states mass lighter.", "The remaining notes are on the crystal's structure and ground state.", "The gap in r²SCAN is typically 20 to 30% too narrow, by our tests.", "With spin–orbit coupling a gap in r²SCAN is usually too narrow, so it needn't be nearer the real one than the gap without."], "structure": {"cell": {"a": 3.834, "c": 5.407}, "sites": [["Be", "2g", 0, 0.5, 0.2705], ["Te", "1a", 0, 0, 0], ["Se", "1c", 0.5, 0.5, 0.5]], "relaxed_in": "r²SCAN", "starting_structure": "a calculated one from the Open Quantum Materials Database"}, "values": {"electron_mass_mₑ": 0.35, "electron_masses_by_direction_mₑ": {"in the ab plane": 0.29, "along c": 0.63}, "electron_density_of_states_mass_mₑ": 0.36, "effective_density_of_conduction_states_at_300_K_per_cm3": 5.4e+18, "conduction_bottom_at": "Γ", "distance_to_the_next_conduction_band_eV": 1.27, "hole_mass_mₑ": 0.4, "hole_masses_by_direction_mₑ": {"in the ab plane": 0.36, "along c": 0.52}, "hole_density_of_states_mass_mₑ": 1.1, "effective_density_of_valence_states_at_300_K_per_cm3": 2.7e+19, "valence_top_at": "Γ", "distance_to_the_next_valence_band_eV": 0.0}, "ground_state": {"method": "r²SCAN", "program": "dft", "energy_above_hull_meV_per_atom": 42, "magnetic_order": "none"}, "notes_on_the_results": {"notes": ["Two bands meet at the valence top."]}, "run_times": {"this_property": ["r²SCAN single point with band energies, 6 runs (4 atoms, 108 k-points): from 7 s (bands at 75 k-points) to 16 s (bands at 320 k-points) on 4 vCPUs, summing to 64 s.", "BoltzTraP2, band interpolation and Boltzmann transport (4 atoms, 5 bands, 746 irreducible k-points): 37 s on 4 vCPUs (Intel Xeon).", "Together these used 6.7 vCPU-minutes."]}}